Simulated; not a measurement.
{"material": "SnS₂ on HfS₂", "family": "stacked monolayers of unlike semiconductors", "design": {"first": "HfS2", "second": "SnS2"}, "what": "The band offsets of one monolayer on another. The barrier for an electron is the second sheet's conduction edge less the first's, and for a hole the first's valence edge less the second's. Where a sheet's two faces are of different elements, the one named last faces the other sheet. A polar sheet's free structure may be given either way up. No sheet's stability was tested. Structures are Cartesian, in Å.", "method": "Each free sheet is relaxed in r²SCAN+rVV10 within its structure type, after a rough relaxation in PBEsol. Its band edges against the vacuum are HSE06's, with r²SCAN's shift by spin–orbit coupling. A slightly strained common cell, relaxed in r²SCAN+rVV10, adds the dipole that joining makes. It stands for a twisted or incommensurate stack, on which the spacing and binding depend. The sheets' mixing of states and screening of each other are left out, as are excitons, and an alloy is one ordered cell. All is in VASP, without spin polarisation.", "check_against_measurements": {"summary": "No barrier for electrons was scored against a measurement in this family. Five between dichalcogenides of Mo, W or Pt were missed by 0.07 eV on average (Baranowski 2017, Li 2021, Catanzaro 2023, Zhao 2024, Zhang 2025). The one that was found for another sheet, from MoS₂ into BN, is converted from two measurements for holes that disagree (Xing 2020, Huberich 2026), and the calculation is 1.3 eV under their mean. The barrier for holes failed its check, mostly through doubtful measurements that it missed by up to 2.8 eV, as from WSe₂ into SnS₂ (Zribi 2019). It was 0.4 to 0.5 eV too small into BN from three dichalcogenides (Ulstrup 2019, Sushko 2020, Magorrian 2022), and 0.4 too large from MoSe₂ into PbI₂ (Xiao 2020). From WS₂ into GaS it is 0.97 eV, against 0.58 for stoichiometric GaS and 0.92 for a sulphur-poor film (Lu 2021). The least change below is a guess from those misses. No binding energy was checked.", "properties": {"barrier for electrons": {"bar": "unchecked", "least_change_taken_as_resolved": "0.6 eV"}}, "failed": {"barrier for holes": "an error in a change of 1.12 eV, against a bar of 0.35 and 1.07 for predicting no change, mostly through three doubtful measurements among nine"}}, "caution": "Some of these results are doubtful; see the notes after them.", "first": {"name": "HfS2", "formula": "HfS2", "structure_type": "octahedra, like CdI₂", "edges_against_the_facing_vacuum_eV": {"r2SCAN": {"valence": -6.692, "conduction": -5.065}, "HSE06": {"valence": -6.999, "conduction": -4.911}, "HSE06_with_spin_orbit_shift": {"valence": -6.925, "conduction": -4.918}}, "edges_in_this_cell's_zone": ["Γ", "M"], "gap_eV": 2.007, "least_direct_gap_eV": 2.883, "vacuum_rise_from_far_to_facing_side_eV": 0.0, "before_relaxing": {"symbols": ["S", "Hf", "S"], "cell": [[3.6465, 0.0, 0.0], [-1.82325, 3.157962, 0.0], [0.0, 0.0, 16.877623]], "positions": [[-0.0, 2.105308, 7.0], [0.0, 0.0, 8.438812], [1.82325, 1.052654, 9.877623]]}, "relaxed": {"symbols": ["S", "Hf", "S"], "cell": [[3.628752, 0.0, 0.0], [-1.814376, 3.142591, 0.0], [0.0, 0.0, 16.875097]], "positions": [[-0.0, 2.095061, 7.0], [-0.0, 0.0, 8.437548], [1.814376, 1.04753, 9.875097]]}}, "second": {"name": "SnS2", "formula": "SnS2", "structure_type": "octahedra, like CdI₂", "edges_against_the_facing_vacuum_eV": {"r2SCAN": {"valence": -7.094, "conduction": -5.125}, "HSE06": {"valence": -7.396, "conduction": -4.936}, "HSE06_with_spin_orbit_shift": {"valence": -7.391, "conduction": -4.934}}, "edges_in_this_cell's_zone": ["0.28 Å⁻¹ from Γ", "M"], "gap_eV": 2.457, "least_direct_gap_eV": 2.74, "vacuum_rise_from_far_to_facing_side_eV": 0.0, "before_relaxing": {"symbols": ["S", "Sn", "S"], "cell": [[3.4892, 0.0, 0.0], [-1.7446, 3.021736, 0.0], [0.0, 0.0, 16.753491]], "positions": [[-0.0, 2.014491, 7.0], [0.0, 0.0, 8.376745], [1.7446, 1.007245, 9.753491]]}, "relaxed": {"symbols": ["S", "Sn", "S"], "cell": [[3.656027, 0.0, 0.0], [-1.828014, 3.166213, 0.0], [0.0, 0.0, 16.933342]], "positions": [[-0.0, 2.110808, 7.0], [-0.0, 0.0, 8.466671], [1.828014, 1.055404, 9.933342]]}}, "alignment": "type II, with electrons in SnS₂ and holes in HfS₂, 1.95 eV apart", "barriers_from_first_into_second_eV": {"electron": -0.054, "hole": 0.504}, "stack": {"principal_strains": [[0.0038, 0.0038], [-0.0037, -0.0037]], "spacing_A": 3.359, "rigid_binding_meV_per_A2": 13.03, "rise_of_second_sheet_by_the_dipole_eV": -0.038, "before_relaxing": {"symbols": ["S", "Hf", "S", "S", "Hf", "S", "S", "Hf", "S", "S", "Hf", "S", "S", "Hf", "S", "S", "Hf", "S", "S", "Hf", "S", "S", "Sn", "S", "S", "Sn", "S", "S", "Sn", "S", "S", "Sn", "S", "S", "Sn", "S", "S", "Sn", "S", "S", "Sn", "S"], "cell": [[9.636924, 0.0, 0.0], [-4.818461, 8.345822, 0.0], [0.0, 0.0, 23.210439]], "positions": [[4.13011, 0.79484, 7.0], [6.195165, 1.19226, 8.437548], [4.818462, 2.781941, 9.875097], [3.441759, 4.371621, 7.0], [5.506814, 4.769041, 8.437548], [4.130111, 6.358722, 9.875097], [0.688352, 1.9871, 7.0], [2.753407, 2.384521, 8.437548], [1.376704, 3.974201, 9.875097], [2.753407, 7.948402, 7.0], [0.0, 0.0, 8.437548], [8.260221, 1.58968, 9.875097], [0.0, 5.563881, 7.0], [2.065056, 5.961302, 8.437548], [0.688353, 7.550982, 9.875097], [6.883517, 3.179361, 7.0], [-0.688351, 3.576781, 8.437548], [-2.065054, 5.166461, 9.875097], [-3.441758, 6.756142, 7.0], [-1.376703, 7.153562, 8.437548], [2.065055, 0.39742, 9.875097], [5.816814, 0.964841, 16.210439], [7.193517, 2.554521, 14.743768], [5.128462, 2.951941, 13.277097], [3.063407, 3.349362, 16.210439], [4.440111, 4.939041, 14.743768], [2.375055, 5.336462, 13.277097], [-2.443406, 8.118403, 16.210439], [3.751759, 1.36226, 14.743768], [1.686703, 1.759681, 13.277097], [0.310001, 5.733882, 16.210439], [1.686704, 7.323562, 14.743768], [-0.378351, 7.720983, 13.277097], [-0.378351, 2.157101, 16.210439], [0.998352, 3.746781, 14.743768], [-1.066703, 4.144202, 13.277097], [3.751759, 6.926142, 16.210439], [0.31, 0.17, 14.743768], [7.881868, 0.567421, 13.277097], [6.505166, 4.541622, 16.210439], [-1.755055, 6.131302, 14.743768], [5.816814, 6.528722, 13.277097]]}, "relaxed": {"symbols": ["S", "Hf", "S", "S", "Hf", "S", "S", "Hf", "S", "S", "Hf", "S", "S", "Hf", "S", "S", "Hf", "S", "S", "Hf", "S", "S", "Sn", "S", "S", "Sn", "S", "S", "Sn", "S", "S", "Sn", "S", "S", "Sn", "S", "S", "Sn", "S", "S", "Sn", "S"], "cell": [[9.636924, 0.0, 0.0], [-4.818461, 8.345822, 0.0], [0.0, 0.0, 23.167133]], "positions": [[4.130792, 0.792571, 7.002105], [6.195492, 1.19225, 8.432716], [4.816136, 2.780691, 9.852437], [3.439122, 4.372038, 7.002182], [5.506637, 4.769609, 8.432655], [4.128675, 6.360577, 9.867691], [0.690265, 1.986046, 7.000154], [2.753172, 2.384158, 8.432415], [1.376263, 3.972201, 9.868097], [2.754209, 7.950315, 7.000103], [0.000105, -0.000129, 8.432819], [8.262845, 1.5929, 9.862151], [-6.3e-05, 5.563658, 7.000679], [2.065301, 5.961792, 8.432088], [0.692712, 7.551692, 9.862441], [6.884316, 3.181631, 7.002115], [-0.688074, 3.576565, 8.43201], [-2.06816, 5.16844, 9.866159], [-3.443743, 6.755412, 7.0], [-1.377356, 7.15356, 8.432411], [2.064879, 0.393436, 9.865976], [5.81775, 0.964766, 16.164573], [7.193708, 2.555627, 14.69578], [5.133192, 2.953622, 13.231548], [3.063857, 3.349245, 16.164523], [4.440075, 4.939991, 14.695195], [2.375626, 5.337253, 13.220081], [-2.444205, 8.119204, 16.164986], [3.750813, 1.3608, 14.695879], [1.684954, 1.762875, 13.220521], [0.310293, 5.734178, 16.165632], [1.686946, 7.323837, 14.694597], [-0.383047, 7.722606, 13.223598], [-0.378465, 2.155743, 16.166236], [0.998821, 3.746476, 14.692873], [-1.063972, 4.141074, 13.221315], [3.752974, 6.925081, 16.167133], [0.309485, 0.169682, 14.694396], [7.877145, 0.562986, 13.224106], [6.506424, 4.542293, 16.165738], [-1.755799, 6.131238, 14.694021], [5.819155, 6.52846, 13.21859]]}}, "notes_on_the_results": {"warnings": ["One barrier is too near zero for this method to settle the type of alignment."]}, "run_times": ["r²SCAN+rVV10 relaxation of a free sheet in VASP, on 9×9 k-points, 2 runs (3 atoms): 256 to 265 s each on 16 vCPUs (AMD EPYC, Intel Xeon).", "r²SCAN and HSE06 bands of a free sheet in VASP, on 18×18 k-points, 2 runs (3 atoms): 174 to 206 s each on 16 vCPUs (Intel Xeon).", "r²SCAN bands of a free sheet with spin–orbit coupling in VASP, on 36×36 k-points, 2 runs (3 atoms): 240 to 525 s each on 16 vCPUs (AMD EPYC, Intel Xeon).", "r²SCAN+rVV10 search for the stack's spacing in VASP, on 3×3 k-points (42 atoms): 1,376 s on 16 vCPUs (AMD EPYC).", "r²SCAN+rVV10 relaxation of the stack in VASP, on 3×3 k-points (42 atoms): 1,846 s on 16 vCPUs (AMD EPYC).", "r²SCAN+rVV10 energy and dipole of the stack in VASP, on 3×3 k-points (42 atoms): 781 s on 16 vCPUs (Intel Xeon).", "r²SCAN+rVV10 energy and dipole of the stack's lower sheet in VASP, on 3×3 k-points (21 atoms): 505 s on 16 vCPUs (AMD EPYC).", "r²SCAN+rVV10 energy and dipole of the stack's upper sheet in VASP, on 3×3 k-points (21 atoms): 283 s on 16 vCPUs (AMD EPYC)."]}